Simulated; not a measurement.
{"material": "amorphous Si₉₃Ti₇ oxide", "family": "silicate glasses and oxynitrides", "design": {"base": "Si", "second": "Ti", "second_percent": 7, "third": null, "third_percent": 0, "fourth": null, "fourth_percent": 0, "nitrogen": 0}, "nominal_atomic_percent": {"O": 66.67, "Si": 31.0, "Ti": 2.33}, "method": "One cell of this glass, which learned potentials quenched from the melt and DFT then relaxed. One cell's values scatter about the glass's. Springs kept the hot anions from pairing. So fast a quench leaves more disorder than a real glass has, and the composition may really crystallise or unmix. VASP then calculated the cells in r²SCAN+rVV10 at one k-point, without spin. A learned potential proposes how the ions follow a strain or a field, and directions in which it slides are pinned. That can leave one cell's modulus a fifth too high. The moduli are Voigt's averages, an upper bound. Neighbours are counted within 1.32 times the cation's usual distance to its three nearest anions, and their means are over the cations. The mean bond length averages each kind of bond's median. The formation energy is from the elements' crystals and molecules, with no correction. The electrons' responses are plain r²SCAN's. The spectrum is of independent electrons on a finer mesh, with the empty bands raised by HSE06's shift. Tauc's line is fitted where α is 30,000 to 100,000 per cm, and no gap is given where it ends well below the cells' lowest transitions. The index is at 633 nm, from ε∞ in a finite field, with that spectrum's dispersion.", "check_against_measurements": {"summary": "Against measurements on dense films and bulk glasses of oxides and oxynitrides, this method's mean error, and its root-mean-square error in a change, were: density 1% low and 5% (45 cases); Young's modulus 18% low and 21% (29 cases); index 1% high and 3% (34 cases); dielectric constant κ 3% low and 37% (76 cases); Tauc gap 13% low and 23% (31 cases, and 1 with no value). Over amorphous materials of all sorts, they were 1% high and 2% for 50 bond lengths, and 1% high and 13% for 53 coordination numbers. No formation energy or thermal conductivity was compared.", "properties": {"density": {"bar": "met", "least_change_taken_as_resolved": "12%"}, "Young's modulus": {"bar": "missed, with an error in a change of 21% (23% among films), against a bar of 11% and 64% for predicting no change", "least_change_taken_as_resolved": "26%"}, "refractive index": {"bar": "missed, with an error in a change of 4.1% among films, against a bar of 3.5% and 19% for predicting no change", "least_change_taken_as_resolved": "7%"}, "dielectric constant κ": {"bar": "missed, with an error in a change of 37% (45% among films), against a bar of 15% and 90% for predicting no change", "least_change_taken_as_resolved": "45%"}, "Tauc gap": {"bar": "missed, with an error in a change of 23%, against a bar of 9% and 39% for predicting no change", "least_change_taken_as_resolved": "26%"}, "mean bond length": {"bar": "missed, with an error in a change of 2.7% among films, against a bar of 2% and 22% for predicting no change", "least_change_taken_as_resolved": "4%"}, "mean coordination number": {"bar": "missed, with an error in a change of 13% (15% among films), against a bar of 10% and 69% for predicting no change", "least_change_taken_as_resolved": "17%"}}}, "atoms_in_the_cell": {"O": 66, "Si": 31, "Ti": 2}, "density_g_per_cm3": 2.177, "youngs_modulus_gpa": 61.986, "mean_coordination": 4.03, "mean_bond_length_angstrom": 1.632, "formation_energy_ev_per_atom": -2.992, "static_dielectric_constant": 3.898, "refractive_index": 1.473, "bulk_modulus_gpa": 40.488, "shear_modulus_gpa": 24.897, "electronic_dielectric_constant": 2.144, "hse06_gap_between_levels_at_gamma_ev": 5.526, "failures": [], "structure_from_the_learned_potential": {"cubic_cell_side_angstrom": 11.565, "positions_angstrom": {"O": [[1.295, 5.313, 7.04], [9.188, 2.517, 4.239], [2.526, 9.261, 5.706], [0.617, 2.596, 10.719], [3.27, 4.266, 5.541], [7.038, 0.501, 10.582], [2.713, 8.265, 3.21], [6.185, 7.236, 11.274], [8.052, 0.043, 3.914], [8.755, 11.446, 0.912], [6.01, 4.646, 6.666], [2.73, 10.355, 10.665], [2.326, 4.364, 3.117], [6.657, 10.667, 8.391], [5.226, 8.891, 9.529], [0.199, 9.684, 9.902], [7.372, 1.568, 8.253], [0.764, 8.572, 1.202], [2.687, 6.747, 5.271], [5.792, 4.731, 11.157], [2.253, 0.088, 6.69], [5.256, 3.527, 1.679], [2.843, 0.022, 4.128], [10.275, 2.077, 1.063], [2.49, 1.879, 9.084], [3.816, 5.902, 7.479], [2.149, 9.396, 8.284], [4.751, 9.319, 0.468], [0.261, 0.203, 5.036], [10.128, 4.119, 11.085], [1.608, 6.263, 1.229], [10.837, 4.172, 5.937], [3.16, 4.472, 0.555], [6.851, 6.712, 5.17], [9.289, 2.397, 6.829], [4.249, 0.314, 0.906], [6.185, 8.34, 7.126], [1.836, 2.261, 4.985], [9.892, 9.98, 4.716], [0.051, 0.624, 9.161], [11.275, 11.445, 0.155], [5.943, 5.892, 8.925], [11.113, 6.743, 11.098], [10.623, 5.255, 8.465], [8.512, 11.365, 6.482], [1.964, 1.708, 2.017], [10.616, 0.062, 2.731], [4.494, 3.592, 8.517], [6.041, 4.456, 4.065], [7.34, 9.329, 5.037], [7.303, 9.57, 11.183], [0.592, 9.675, 3.506], [8.181, 5.876, 10.273], [1.882, 7.825, 10.528], [4.151, 2.516, 3.724], [2.55, 10.365, 1.732], [9.381, 10.866, 10.012], [8.325, 4.608, 5.483], [6.749, 2.107, 3.069], [0.513, 3.989, 1.315], [0.39, 3.023, 8.075], [7.091, 1.778, 5.616], [4.915, 0.993, 8.982], [4.382, 10.204, 7.311], [4.838, 8.331, 4.807], [4.329, 2.59, 10.9]], "Si": [[10.995, 11.068, 10.167], [0.886, 2.024, 9.239], [5.07, 4.984, 7.927], [11.108, 10.773, 3.996], [2.721, 5.563, 6.342], [9.439, 3.442, 5.588], [1.639, 9.177, 2.417], [0.924, 7.301, 0.198], [1.924, 4.715, 1.572], [1.778, 9.306, 9.847], [5.887, 8.786, 11.014], [3.619, 10.481, 0.455], [6.802, 5.109, 5.352], [8.076, 1.332, 6.846], [2.808, 3.357, 4.3], [4.022, 2.286, 9.357], [4.621, 3.859, 0.263], [3.22, 8.168, 4.745], [11.186, 3.155, 0.288], [1.815, 0.639, 5.205], [5.576, 3.199, 3.182], [6.451, 0.549, 9.083], [5.595, 9.494, 8.083], [2.802, 10.157, 7.016], [8.418, 10.526, 5.076], [7.812, 1.615, 4.152], [6.565, 5.925, 10.413], [8.123, 10.962, 11.071], [10.236, 0.476, 1.246], [6.291, 8.185, 5.513], [11.55, 4.436, 7.393]], "Ti": [[9.99, 5.618, 10.161], [3.23, 0.791, 2.463]]}}, "structure_relaxed_by_dft": {"cubic_cell_side_angstrom": 11.554, "positions_angstrom": {"O": [[1.304, 5.302, 7.052], [9.193, 2.5, 4.226], [2.517, 9.266, 5.691], [0.62, 2.585, 10.713], [3.268, 4.267, 5.536], [7.019, 0.503, 10.578], [2.716, 8.266, 3.196], [6.161, 7.224, 11.269], [8.026, 0.034, 3.908], [8.742, 11.441, 0.924], [6.015, 4.627, 6.664], [2.718, 10.356, 10.652], [2.353, 4.361, 3.102], [6.659, 10.653, 8.386], [5.208, 8.896, 9.529], [0.198, 9.663, 9.899], [7.363, 1.574, 8.248], [0.77, 8.573, 1.185], [2.661, 6.746, 5.263], [5.817, 4.705, 11.171], [2.264, 0.107, 6.687], [5.202, 3.504, 1.691], [2.832, 0.026, 4.12], [10.27, 2.079, 1.066], [2.482, 1.866, 9.074], [3.826, 5.912, 7.459], [2.151, 9.396, 8.27], [4.73, 9.31, 0.48], [0.261, 0.196, 5.046], [10.131, 4.122, 11.061], [1.622, 6.264, 1.223], [10.842, 4.164, 5.924], [3.155, 4.47, 0.521], [6.834, 6.697, 5.167], [9.285, 2.394, 6.818], [4.239, 0.329, 0.892], [6.175, 8.319, 7.131], [1.825, 2.269, 4.979], [9.877, 9.969, 4.715], [0.046, 0.613, 9.156], [11.264, 11.425, 0.166], [5.928, 5.873, 8.933], [11.114, 6.737, 11.074], [10.605, 5.247, 8.452], [8.488, 11.356, 6.474], [2.002, 1.746, 2.036], [10.607, 0.078, 2.743], [4.469, 3.587, 8.495], [6.034, 4.448, 4.058], [7.319, 9.315, 5.038], [7.283, 9.562, 11.186], [0.587, 9.668, 3.494], [8.177, 5.885, 10.271], [1.903, 7.816, 10.513], [4.158, 2.499, 3.752], [2.548, 10.372, 1.732], [9.362, 10.857, 10.014], [8.324, 4.595, 5.465], [6.746, 2.101, 3.051], [0.521, 3.991, 1.314], [0.383, 3.012, 8.069], [7.085, 1.788, 5.602], [4.905, 0.983, 8.957], [4.386, 10.197, 7.292], [4.824, 8.319, 4.811], [4.339, 2.579, 10.876]], "Si": [[10.98, 11.047, 10.165], [0.88, 2.012, 9.231], [5.067, 4.976, 7.917], [11.095, 10.762, 4.0], [2.718, 5.563, 6.336], [9.444, 3.434, 5.571], [1.638, 9.179, 2.407], [0.935, 7.296, 0.189], [1.936, 4.714, 1.56], [1.78, 9.296, 9.831], [5.867, 8.775, 11.014], [3.607, 10.482, 0.452], [6.801, 5.095, 5.347], [8.064, 1.336, 6.839], [2.81, 3.353, 4.294], [4.013, 2.277, 9.335], [4.619, 3.845, 0.255], [3.206, 8.163, 4.737], [11.182, 3.156, 0.288], [1.811, 0.648, 5.205], [5.57, 3.187, 3.183], [6.443, 0.549, 9.074], [5.59, 9.484, 8.079], [2.804, 10.157, 7.003], [8.4, 10.509, 5.071], [7.809, 1.61, 4.137], [6.56, 5.912, 10.415], [8.105, 10.955, 11.074], [10.226, 0.478, 1.254], [6.277, 8.167, 5.516], [11.541, 4.426, 7.388]], "Ti": [[9.981, 5.62, 10.144], [3.26, 0.797, 2.469]]}}, "run_times": ["melt and quench on the learned potential PET-MAD-S 1.6 (with VASP's single points, to correct its pressure), 6 runs (99 to 102 atoms): 4,328 to 8,093 s each on 4 vCPUs (AMD EPYC).", "r²SCAN+rVV10 relaxation in VASP, 6 runs (99 to 102 atoms): 255 to 990 s each on 16 vCPUs (AMD EPYC, Intel Xeon).", "r²SCAN response to a field in VASP, 4 runs (99 to 102 atoms): 1,385 to 2,159 s each on 16 vCPUs (AMD EPYC).", "r²SCAN+rVV10 force constants in VASP, 4 runs (99 to 102 atoms): 479 to 1,034 s each on 16 vCPUs (AMD EPYC, Intel Xeon).", "r²SCAN+rVV10 elastic constants in VASP, 6 runs (99 to 102 atoms): 635 to 1,922 s each on 16 vCPUs (AMD EPYC, Intel Xeon).", "HSE06 levels in VASP, 4 runs (99 to 102 atoms): 116 to 192 s each on 16 vCPUs (AMD EPYC, Intel Xeon).", "r²SCAN optical spectrum in VASP, 4 runs (99 to 102 atoms): 381 to 863 s each on 16 vCPUs (AMD EPYC, Intel Xeon).", "r²SCAN response to a field in VASP (again, by damped steps, as the Born charges had missed their sum rule), 3 runs (99 to 102 atoms): 1,153 to 2,859 s each on 16 vCPUs (AMD EPYC, Intel Xeon)."]}